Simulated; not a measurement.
{"formula": "AgF", "space_group": "P-6m2", "property": "electric field gradients and quadrupole couplings", "method": {"name": "r²SCAN", "program": "dft", "known_error": "In our tests on 74 crystals, 83 quadrupole couplings of various elements lay typically 10% from the measured ones, and within 25% four times in five, though small ones can be far off."}, "notes": ["The gradients are for atoms at rest. Vzz is the tensor's principal value of largest size.", "The remaining notes are on the crystal's structure and ground state.", "r²SCAN puts Cu's and Ag's filled d levels too high, so such a compound's gap is typically 1 to 2 eV too narrow, and can close."], "values": {"sites": {"Ag": {"Vzz_1e21_V_per_m2": -5.23, "asymmetry": 0.0, "Vzz_axis": "along c"}, "F": {"Vzz_1e21_V_per_m2": 4.28, "asymmetry": 0.0}}}, "structure": {"cell": {"a": 3.14, "c": 3.323}, "sites": [["Ag", "1a", 0, 0, 0], ["F", "1d", "1/3", "2/3", 0.5]], "relaxed_in": "r²SCAN", "starting_structure": "a calculated one from the Open Quantum Materials Database"}, "ground_state": {"method": "r²SCAN", "program": "dft", "energy_above_hull_meV_per_atom": 15, "magnetic_order": "none"}, "notes_on_the_results": {"notes": ["By Löwdin's projections, Ag's d orbitals hold 9.94 electrons, and dxy + dx²−y² − (dxz + dyz)/2 − dz² is 0.00, with z along the axis of Vzz. These counts move charge from anions to cations, so they compare only between sites with like neighbours, and to about 0.03 electron. A positive imbalance makes Vzz more positive, but uneven p orbitals, which aren't counted, often outweigh it.", "The remaining notes are on the crystal's structure and ground state.", "The crystal lies 15 meV per atom above another structure of this formula, one from our own calculations in space group P6_3/mmc."]}, "run_times": {"this_property": ["r²SCAN single point with electric field gradients (2 atoms, 1,584 k-points): 5 s on 4 vCPUs (Intel Xeon).", "r²SCAN single point (2 atoms, 1,584 k-points): 5 s on 4 vCPUs (Intel Xeon).", "Together these used 40 vCPU-seconds."]}}